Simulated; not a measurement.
{"formula": "Ba3V2S7", "space_group": "P6_3", "property": "refractive index and optical absorption", "method": {"name": "r²SCAN+rVV10 by independent particles, moved to HSE06's gap, without excitons, local fields, phonons or spin–orbit coupling", "program": "dft", "known_error": "We have no test on magnets, and in our tests on 54 other crystals with direct gaps over 1.2 eV, it missed the refractive index measured below the gap by 3% on average."}, "notes": ["HSE06 can open a false gap in a magnetic chalcogenide, pnictide or intermetallic compound of V, Cr, Fe, Co or Ni that is really a metal, or make a real gap far too wide: in one of our tests three times the measured one.", "The onsets share the error of HSE06's gap. In our tests on 44 magnetic insulators of 3d metals, HSE06 missed the measured gap, mostly an edge of absorption, by 0.7 eV on average, and was usually too wide.", "Coordinates of k are in the reciprocal axes of the conventional cell.", "The remaining notes are on the crystal's structure and ground state.", "r²SCAN+rVV10 can choose the wrong magnetic order, or give one to a crystal that really has none."], "caution": "Some of these results are doubtful; see the notes after them.", "structure": {"cell": {"a": 11.106, "c": 5.941}, "sites": [["Ba", "6c", 0.1264, 0.3655, 0], ["V", "2a", 0, 0, 0.239], ["V", "2b", "1/3", "2/3", 0.5666], ["S", "2b", "1/3", "2/3", 0.209], ["S", "6c", 0.0685, 0.2021, 0.4884], ["S", "6c", 0.1262, 0.5967, 0.6871]], "relaxed_in": "r²SCAN+rVV10", "starting_structure": "a guess, made by putting other elements into another crystal's structure, and relaxing or resizing it with learned potentials"}, "values": {"refractive_index_at_long_wavelengths": 2.49, "electronic_permittivity": 6.22, "refractive_index_at_589_nm": 2.18, "refractive_index_at_589_nm_by_polarisation": {"across c": 2.68, "along c": 1.19}, "birefringence_at_long_wavelengths": 0.427, "birefringence_at_589_nm": 1.503, "abbe_number": null, "onset_of_direct_absorption_at_1_per_μm_eV": 1.73, "onset_above_band_gap_eV": 0.02, "onset_of_direct_absorption_at_10_per_μm_eV": 1.73, "direct_absorption_at_589_nm_per_μm": 7.9, "efficiency_of_an_ideal_solar_cell_0.5_μm_thick_by_direct_absorption_percent": 26.9}, "ground_state": {"method": "r²SCAN+rVV10", "program": "dft", "energy_above_hull_meV_per_atom": 0, "magnetic_order": "ferromagnetic", "kind_of_order_is_decided_in_this_method": false}, "notes_on_the_results": {"notes": ["Every transition is moved up by 1.40 eV, which makes the least direct gap 1.73 eV, as in HSE06. The band gap in HSE06 is 1.71 eV, and without phonons nothing is absorbed between the two.", "The transition across r²SCAN+rVV10's least direct gap, at a point near k = (0.2, 0.18, 0.39), is weak: its Kane energy 2|p|²/m is 0.21 eV, as a mean over polarisations (0.00 across c and 0.64 along c). The first transition at that point whose mean Kane energy is 1 eV or more lies 2.72 eV higher. But absorption is strong just above that gap, so the transition across the least direct gap doesn't describe the edge.", "Some polarisation reaches 1 per μm at 1.73 eV, and at 2.02 eV all of them do, a spread of 0.29 eV. By axis, it is first reached at 1.96 eV across c and 1.73 eV along c.", "Up to 9 eV, the mean ε₂, smoothed, has 5 peaks, of which the lowest in energy and the most prominent are 6.3 at 1.8 eV, 5.3 at 4.8 eV, 5.7 at 5.7 eV and 6.1 at 6.2 eV.", "Light of 589 nm lies above the direct gap, so the index there is the real part of a complex one, which we haven't tested and which can change fast with the wavelength. The mean index rises by 0.1848 from 656 to 486 nm, for an Abbe number of 6.5, which doesn't count, since the crystal absorbs at or near those wavelengths.", "The mean indices, the absorption, its onsets and the efficiency are from n and k averaged over the three principal polarisations, whose permittivities are the eigenvalues of the complex tensor. The electronic permittivity is the mean of those eigenvalues in the static limit, and so needn't be the mean index squared. At 589 nm the three polarisations have indices of 1.19, 2.66 and 2.69, and coefficients 4πk/λ of 18, 3.3 and 3.0 per μm. The calculated state has less symmetry than the space group, so the principal polarisations aren't those that the space group singles out, and this spectrum is that of one domain. A figure across c is from ε averaged over that plane. The onsets that are given for single polarisations are for linear ones, which needn't be these. Where the polarisations differ much, a real film or powder can be far from their mean, depending on its grains' size and orientation.", "Sunlight (AM1.5G) offers 22.2 mA/cm² above the band gap of 1.71 eV, of which a film 500 nm thick on a mirror, with no reflection at its front, absorbs 20.7. With only the radiative loss of a perfect absorber with that gap, a film's efficiency would be 26.9%. That is as uncertain as the absorption near the edge.", "The shift exceeds the gap that it corrects, so the strength of the absorption near the edge is uncertain. Where that absorption is strong, the index is uncertain too, even at long wavelengths. In a magnet one shift for all transitions is crude, and those within an ion's own shell, which colour many such crystals, are missing. Its magnetic order, with its orbitals, has less symmetry than the given structure, and so adds to any difference between polarisations. Domains, or warmth, would average that part out.", "The order of its orbitals, or a slight distortion, splits polarisations that the given structure makes alike, so the spread of the onsets is unsure, and the birefringence may owe something to that order.", "The remaining notes are on the crystal's structure and ground state.", "The magnetic order is undecided, since the lowest states are too close to rank with confidence.", "A distortion to a lower symmetry shifts atoms by up to 0.02 Å, which is averaged out in the structure that is given.", "Calculated moments can open a gap as narrow as this crystal's in one that is really a metal, as r²SCAN's do in TaSe₂, though a real gap may also be wider."]}, "run_times": {"this_property": ["HSE06 single point with band energies (24 atoms, 12 k-points, bands at 8 k-points, spin-polarised): 2.4 min on 32 vCPUs (AMD EPYC).", "r²SCAN+rVV10 single point with independent-particle optics, 2 runs (24 atoms, 64 k-points, spin-polarised): 3.4 min (1 k-point for the optics, 81 empty bands) and 72 min (164 empty bands) on 16 vCPUs (AMD EPYC).", "Together these used 21 vCPU-hours."]}}